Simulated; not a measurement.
{"formula": "Cs2MgNiCl6", "space_group": "P-3m1", "property": "effective masses", "method": {"name": "r²SCAN+U+rVV10 without spin–orbit coupling or phonons, as the bare bands' conductivity masses, averaged over each edge's carriers at 300 K", "program": "The DFT code and BoltzTraP2 26.3.1"}, "notes": ["A carrier's mass is the harmonic mean over directions.", "The distance to the next band is the least at one k-point, among the states within 0.1 eV of the edge.", "The masses are averaged over magnetic domains.", "The moments are held in their order, which a real crystal may have lost at 300 K. Another order, even of nearly the same energy, can halve or double a heavy mass.", "Values are capped at 50 mₑ. A heavier mass is only rough, and the interpolation's noise can make it far too light.", "These masses can depend strongly on the U, and with the same U two codes differed by a quarter in one of our tests. Real carriers in such a crystal may hop as small polarons, which are left out.", "The remaining notes are on the crystal's structure and ground state.", "In our tests on five chlorides and bromides, the gap in r²SCAN with a U was up to 1.5 eV too narrow.", "r²SCAN+U+rVV10 can choose the wrong magnetic order, or give one to a crystal that really has none."], "caution": "Some of these results are doubtful; see the notes after them.", "structure": {"cell": {"a": 7.156, "c": 5.998}, "sites": [["Cs", "2d", "1/3", "2/3", 0.2516], ["Mg", "1a", 0, 0, 0], ["Ni", "1b", 0, 0, 0.5], ["Cl", "6i", 0.1566, 0.8434, 0.7425]], "relaxed_in": "r²SCAN+U+rVV10 (U = 2.4 eV on Ni)", "starting_structure": "a calculated one, made by putting other elements into a structure from the Materials Project or the Crystallography Open Database and relaxing it with the learned potential PET-OMat"}, "values": {"electron_mass_mₑ": 16, "electron_masses_by_direction_mₑ": {"in the ab plane": 11, "along c": "over 50"}, "electron_density_of_states_mass_mₑ": 12, "effective_density_of_conduction_states_at_300_K_per_cm3": 1.1e+21, "distance_to_the_next_conduction_band_of_its_spin_eV": 0.0, "hole_mass_mₑ": 3.3, "hole_masses_by_direction_mₑ": {"in the ab plane": 2.5, "along c": 10}, "hole_density_of_states_mass_mₑ": 4.9, "effective_density_of_valence_states_at_300_K_per_cm3": 2.7e+20, "distance_to_the_next_valence_band_of_its_spin_eV": 0.06}, "ground_state": {"method": "r²SCAN+U+rVV10", "program": "dft", "energy_above_hull_meV_per_atom": 0, "magnetic_order": "antiferromagnetic"}, "notes_on_the_results": {"notes": ["Electrons: 11.1 mₑ in the ab plane and 140 along c, with a harmonic mean of 16.1. Their density-of-states mass, with all bands and valleys, is 12.5 mₑ. At the edge's own wavevector, the next band of its spin lies 0.07 eV higher. Among the states within 0.1 eV of the edge, that vertical distance falls to zero.", "The magnetic cell is twice as large as the crystal's primitive cell. That folds the bands, so the next band can be the same one, brought from another wavevector.", "A check of the slopes at some points suggests that the interpolation makes the electrons about 8% too light."], "on_the_method": {"known_error": "We have no test on magnets or on bands as narrow as its electrons' and holes', whose masses depend strongly on the functional and the U, and whose real carriers often hop as small polarons."}}, "run_times": {"this_property": ["r²SCAN+U+rVV10 single point with band energies, 5 runs (20 atoms, 90 k-points, spin-polarised): from 14 s (bands at 36 k-points) to 74 s (bands at 138 k-points) on 16 vCPUs, summing to 3.5 min.", "BoltzTraP2, band interpolation and Boltzmann transport (20 atoms, 16 bands, 357 irreducible k-points): 5 s on 4 vCPUs (Intel Xeon).", "Together these used 56 vCPU-minutes."]}}